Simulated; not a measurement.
{"formula": "Co2HfGe", "space_group": "Cmcm", "property": "altermagnetism and spin splitting", "method": {"name": "r²SCAN", "program": "dft", "known_error": "Its classing of a given order agreed with a second analysis for all 137 antiferromagnets in our tests, so it is as sure as the calculated order and structure."}, "notes": ["The values leave out spin–orbit coupling.", "The remaining notes are on the crystal's structure and ground state.", "r²SCAN puts the magnetic metals Cr, Fe and Co too low in energy beside many of their compounds, so one that has been made can seem unstable, most of all where that element is among its competing phases.", "r²SCAN can choose the wrong magnetic order, or give one to a crystal that really has none."], "caution": "The crystal's structure or ground state is in some doubt; see the notes after the results.", "structure": {"cell": {"a": 3.213, "b": 10.235, "c": 6.902}, "sites": [["Co", "8f", 0, 0.1339, 0.0469], ["Hf", "4c", 0, 0.4679, 0.25], ["Ge", "4c", 0, 0.7415, 0.25]], "relaxed_in": "r²SCAN", "starting_structure": "a calculated one from the Alexandria database"}, "values": {"is_altermagnet": false, "largest_spin_moment_within_a_sphere_μB": 1.35, "best_other_order_less_best_altermagnet_meV_per_magnetic_atom": -75}, "ground_state": {"method": "r²SCAN", "program": "dft", "energy_above_hull_meV_per_atom": 49, "magnetic_order": "antiferromagnetic"}, "notes_on_the_results": {"notes": ["In the calculated order, spins are opposed in all of the Co–Co pairs at 2.81 Å and in all at 2.94 Å. The real crystal's pattern can be another.", "It isn't an altermagnet, since an inversion takes one spin's atoms to the other's, which makes the two spins' bands the same at every k-point. Of the orders that were searched, the best altermagnet lies 75 meV per Co higher. That compares the best order of each sort on the structure and k-points of the search's rougher runs, and so leaves out what each gains by relaxing.", "The remaining notes are on the crystal's structure and ground state.", "Another structure of this formula, one built by analogy with a form of Co₂TiGe, in space group Fm-3m, lies 9 meV per atom below the crystal.", "Calculated moments can open a gap as narrow as this crystal's in one that is really a metal, as r²SCAN's do in TaSe₂, though a real gap may also be wider."]}}